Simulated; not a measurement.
{"formula": "Mg2C", "space_group": "Fm-3m", "property": "point defect", "of": {"defect": "C vacancy"}, "method": {"name": "HSE06 supercell at one k-point, with the atoms held where r²SCAN left them after a search in PBEsol, and corrected for its size", "program": "VASP 6.6.1, with our DFT code for the band gap and the permittivities, and pydefect 0.10.1 for the correction", "known_error": "Seven anion vacancies' levels were 0.5 eV from measured ones on average."}, "notes": ["Charges from +4 to +2 were calculated, in a supercell of 60 atoms whose images lie 10.1 Å apart. There, at one mean-value k-point, away from Γ, VASP relaxed five defect structures with PBEsol, and then, with r²SCAN, the best at each charge that the defect held. A relaxation stops, often at its first step in the second functional, once it is predicted to gain under 4 meV more in the first or 8 meV in the second, and that gain is counted. One that runs out of steps may have up to 50 meV left. The size correction (after Kumagai and Oba) uses a static permittivity of 15.1.", "A shallow level's depth isn't the hybrid's own, since the model takes its mass and permittivity from the study in r²SCAN.", "The remaining notes are on the crystal's structure and ground state.", "The gap in r²SCAN is typically 20 to 30% too narrow, by our tests."], "caution": "Some of these results are doubtful; see the notes after them.", "values": {"host_band_gap_eV": 1.4, "stable_charges": [2, 1, 0], "further_charges_may_be_stable": true, "transition_levels": [{"charges": "+2/+1", "above_valence_band_eV": 1.33, "below_conduction_band_eV": 0.07, "kind": "shallow donor"}, {"charges": "+1/0", "above_valence_band_eV": 1.38, "below_conduction_band_eV": 0.02, "kind": "shallow donor"}]}, "structure": {"cell": {"a": 5.422}, "sites": [["Mg", "8c", 0.25, 0.25, 0.25], ["C", "4a", 0, 0, 0]], "relaxed_in": "r²SCAN", "starting_structure": "a calculated one from the Materials Cloud three-dimensional crystals database, as copied in the data set Massive Atomic Diversity"}, "ground_state": {"method": "r²SCAN", "program": "our DFT code", "energy_above_hull_meV_per_atom": 161, "magnetic_order": "none"}, "notes_on_the_results": {"notes": ["VASP then ran HSE06 on two of the defect's structures and on the perfect cell, with the atoms held. Those are the states that were stable in r²SCAN or might become so, and the hybrid hasn't tested any other charge. The valence-band top is the perfect cell's highest level, moved by r²SCAN's step from its k-point to the true top, and the gap of 1.4 eV is HSE06's by our DFT code.", "As the Fermi level rises through the gap, the defect's charge goes from +2 to +1, then 0. (+2/+1) is shallow: no supercell had that charge, and a hydrogen-like model with a calculated band mass of 0.27 free-electron masses binds it by roughly 0.065 eV. (+1/0) is shallow: no supercell had that charge, and a hydrogen-like model with a calculated band mass of 0.27 free-electron masses binds it by roughly 0.016 eV. No negative state was found to be stable in the gap.", "Counting from the valence-band top, the study from r²SCAN's energies, in the same gap, has (+2/+1) shallow, about 0.065 eV from the conduction-band bottom by a hydrogen-like model; (+1/0) shallow, about 0.016 eV from the conduction-band bottom by a hydrogen-like model.", "At a charge of +2, its 8 nearest Mg (at first 2.35 Å away) move about 0.15 Å outwards.", "No run was made at a charge of +1 and 0, so a deeper state there isn't ruled out. No run was made at a negative charge, since the search stops where PBEsol shows no level of the defect's own for more electrons, so such a state isn't ruled out."]}, "run_times": {"this_property": ["Our DFT code, r²SCAN single point (3 atoms, 6×6×6 k-mesh): 4 s on 4 vCPUs (AMD EPYC).", "Our DFT code, HSE06 single point with band energies, 2 runs (3 atoms, 7×7×7 k-mesh): 7 s (bands at 1 k-point) and 10 s (bands at 3 k-points) on 16 vCPUs (AMD EPYC).", "Our DFT code, r²SCAN single point with band energies (3 atoms, 432 k-points, bands at 4 k-points): 4 s on 4 vCPUs (AMD EPYC).", "Our DFT code, r²SCAN DFPT Γ-point phonons, permittivity and Born charges with their ground state (3 atoms, 7×7×7 k-mesh, further k-points of its own for the field's response): 9 s on 4 vCPUs (AMD EPYC).", "pydefect, finite-size charge corrections, 10 runs: 2 to 3 s each on 4 vCPUs, summing to 22 s.", "Its runs, timed or not, include those on the perfect crystal, and the semilocal search for the defect's structures."]}}